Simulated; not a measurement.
{"formula": "DyRh5Si3", "space_group": "P6_3/m", "property": "relaxed structure and formation energy", "method": {"name": "r²SCAN", "program": "our DFT code", "known_error": "On compounds of trivalent lanthanides with 4f in the core in our tests, it missed measured volumes by 1.5% and five formation enthalpies by 0.1 eV per atom on average. Its competing phases and elements may have used any of our builds. Put on one zero, their energies agreed within 0.13 meV per atom in nine of ten, but about one magnetic run in fifty ended in another state."}, "notes": ["A learned potential took the relaxation's first steps, and DFT finished it. No distortion of lower symmetry was looked for, except any that an order of spins or orbitals brings, so the crystal may be unstable against one.", "The hull is built from a list of measured and predicted phases of these elements, in the same method. Most of those were relaxed by a learned potential and then loosely by DFT, which in a few left the potential's cell as it was.", "The states at the Fermi level are averaged over about 0.1 eV.", "A label such as Rh1 counts that element's sites, in the structure's order.", "The formation energy is relative to hcp Dy (taken without spin, though weak 5d moments would lower that metal by about 20 meV per atom in r²SCAN with 4f frozen), fcc Rh and diamond Si.", "Our list of phases has no other structure of this formula, so none was compared.", "Dy is calculated as trivalent, with its 4f electrons held in the core, so their moment and levels are left out. Its PAW file is pslibrary's, regenerated with an added f projector that was set by agreement with VASP.", "Holding 4f in the core leaves false steps in formation energy from one lanthanide to the next. The energy above the hull mostly cancels these steps. A frozen 4f shell overstates the lanthanides' contraction."], "structure": {"cell": {"a": 15.487, "c": 3.857}, "sites": [["Dy", "6h", 0.1003, 0.3942, 0.25], ["Rh", "6h", 0.0286, 0.1417, 0.25], ["Rh", "6h", 0.0445, 0.7736, 0.25], ["Rh", "6h", 0.2233, 0.6523, 0.25], ["Rh", "6h", 0.4143, 0.1531, 0.25], ["Rh", "6h", 0.5367, 0.4616, 0.25], ["Si", "6h", 0.0618, 0.6295, 0.25], ["Si", "6h", 0.25, 0.1307, 0.25], ["Si", "6h", 0.5588, 0.3187, 0.25]], "relaxed_in": "r²SCAN", "before_relaxation": {"source": "a calculated one from the Materials Project", "space_group": "P6_3/m", "cell": {"a": 15.652, "c": 3.882}, "sites": [["Dy", "6h", 0.1003, 0.3939, 0.25], ["Rh", "6h", 0.0295, 0.1431, 0.25], ["Rh", "6h", 0.0433, 0.7719, 0.25], ["Rh", "6h", 0.2234, 0.6521, 0.25], ["Rh", "6h", 0.4144, 0.1532, 0.25], ["Rh", "6h", 0.5363, 0.4611, 0.25], ["Si", "6h", 0.0619, 0.6291, 0.25], ["Si", "6h", 0.2502, 0.1303, 0.25], ["Si", "6h", 0.5584, 0.3185, 0.25]]}}, "values": {"formation_energy_eV_per_atom": -1.037, "energy_above_hull_meV_per_atom": 16, "band_gap_eV": 0.0, "states_at_fermi_level_per_eV_per_atom": 0.36, "unenhanced_sommerfeld_coefficient_mJ_per_K2_per_mol_of_atoms": 0.85, "density_g_per_cm3": 9.47, "volume_Å3_per_atom": 14.84, "magnetic_order_without_4f_moments": "none", "dimensions_of_bonding": 3, "is_polar": false, "nearest_neighbours_Å": {"Rh–Si": 2.31, "Dy–Si": 3.04}, "neighbours": {"Dy": "6 Si (2 at 3.04, 2 at 3.06 and 2 at 3.07 Å) and 12 Rh at 3.04 to 3.49 Å", "Rh1": "3 Si (1 at 2.31 and 2 at 2.48 Å), 7 Rh (1 at 2.69, 4 at 2.79 and 2 at 2.86 Å) and 1 Dy at 3.49 Å [2 more Rh at 3.48 Å]", "Rh2 and Rh5": "4 Si at 2.38 to 2.47 Å, 5 Rh at 2.69 to 2.86 Å and 3 Dy at 3.10 to 3.38 Å", "Rh3": "5 Si (1 at 2.34, 2 at 2.49 and 2 at 2.50 Å), 6 Rh (2 at 2.78, 2 at 2.84 and 2 at 2.85 Å) and 2 Dy at 3.42 and 3.46 Å", "Rh4": "4 Si (1 at 2.39, 1 at 2.42 and 2 at 2.49 Å), 5 Rh (1 at 2.73, 2 at 2.78 and 2 at 2.85 Å) and 3 Dy (2 at 3.04 and 1 at 3.40 Å)", "Si1 and Si2": "7 Rh at 2.31 to 2.49 Å and 2 Dy at 3.04 to 3.07 Å", "Si3": "6 Rh at 2.40 to 2.50 Å, 2 Si at 2.72 Å and 2 Dy at 3.06 Å"}, "shortest_distances_of_other_pairs_Å": {"Dy–Dy": 3.86}, "lowest_mixture_of_other_formulas": [{"formula": "Dy2Rh12Si7", "space_group": "P-3", "share_of_atoms": 0.778, "formation_energy_eV_per_atom": -1.028, "structure_is_from": "Alexandria"}, {"formula": "DyRh3Si2", "space_group": "Imma", "share_of_atoms": 0.222, "formation_energy_eV_per_atom": -1.142, "structure_is_by_analogy": true}], "energy_above_that_mixture_meV_per_atom": 16}, "notes_on_the_results": {"notes": ["The relaxed crystal is itself among the listed phases, one from the Materials Project, and the Materials Project or the COD lists a sample in its space group.", "No lower state came from starting with parallel or opposed spins."]}, "run_times": {"relaxation_and_ground_state": ["The learned potential PET-OMat, first guess at the structure, which DFT may not use (54 atoms): 10 s on 4 vCPUs (AMD EPYC).", "Our DFT code, r²SCAN single point, 13 runs: from 12 s (54 atoms, 81 k-points, light settings) to 8.1 min (108 atoms, 72 k-points, spin-polarised, light settings) on 16 vCPUs, summing to 26 min.", "Our DFT code, r²SCAN relaxation (54 atoms, 90 k-points, 6 steps): 90 s on 16 vCPUs (Intel Xeon).", "Our DFT code, r²SCAN single point with band energies (54 atoms, 90 k-points, bands at 77 k-points): 2.2 min on 16 vCPUs (Intel Xeon).", "Together these used 8.0 vCPU-hours."]}}